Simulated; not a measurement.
{"formula": "Li4MnVW2O12", "space_group": "P1", "property": "band gap", "method": {"name": "HSE06, without phonons or spin–orbit coupling, but for the values that name the coupling", "program": "dft", "known_error": "In our tests on 44 magnetic insulators of 3d metals, HSE06 missed the measured gap, mostly an edge of absorption, by 0.7 eV on average, and was usually too wide."}, "notes": ["That is with the moments along c, and is only an estimate, since a magnet's band edges may be other states in the two methods.", "The remaining notes are on the crystal's structure and ground state.", "r²SCAN+U can choose the wrong magnetic order, or give one to a crystal that really has none."], "structure": {"cell": {"a": 4.98, "b": 5.307, "c": 7.566, "alpha": 95.08, "beta": 90.93, "gamma": 90.15}, "sites": [["Li", "1a", 0, 0, 0], ["Li", "1a", 0.0002, 0.9839, 0.5187], ["Li", "1a", 0.4981, 0.466, 0.5213], ["Li", "1a", 0.5179, 0.4566, 0.0049], ["Mn", "1a", 0.503, 0.0556, 0.7203], ["V", "1a", 0.9987, 0.5269, 0.252], ["W", "1a", 0.0193, 0.56, 0.7456], ["W", "1a", 0.492, 0.0228, 0.2204], ["O", "1a", 0.137, 0.58, 0.9694], ["O", "1a", 0.1793, 0.8755, 0.2773], ["O", "1a", 0.1979, 0.2653, 0.6532], ["O", "1a", 0.3033, 0.3914, 0.2847], ["O", "1a", 0.3038, 0.755, 0.6513], ["O", "1a", 0.3817, 0.0993, 0.9935], ["O", "1a", 0.634, 0.0926, 0.444], ["O", "1a", 0.7004, 0.3777, 0.7697], ["O", "1a", 0.6955, 0.7534, 0.1481], ["O", "1a", 0.8171, 0.2721, 0.1537], ["O", "1a", 0.8228, 0.8709, 0.7657], ["O", "1a", 0.8752, 0.5679, 0.4583]], "relaxed_in": "r²SCAN+U (U = 1.7 eV on Mn, 1 eV on V and 3 eV on W)", "starting_structure": "a calculated one from the Materials Project"}, "values": {"band_gap_eV": 2.33, "gap_type": null, "least_direct_gap_eV": null, "band_gap_with_spin_orbit_eV": 2.32, "sizes_of_the_largest_moments_within_atomic_spheres_μB": {"Mn": 3.3}}, "ground_state": {"method": "r²SCAN+U", "program": "dft", "energy_above_hull_meV_per_atom": 41, "band_gap_eV": 1.04, "band_gap_with_spin_orbit_eV": 1.03, "magnetic_order": "antiferromagnetic"}, "notes_on_the_results": {"notes": ["Whether the gap is direct is left open, since the calculated cell, of 40 atoms, is nearly 4 copies of a smaller one, whose bands it folds together.", "The gap with spin–orbit coupling is HSE06's, less the 0.01 eV that the coupling takes from the gap in r²SCAN+U on this structure."]}, "run_times": {"this_property": ["HSE06 single point with band energies (40 atoms, 18 k-points, bands at 6 k-points, spin-polarised): 2.3 min on 16 vCPUs (Intel Xeon)."]}}